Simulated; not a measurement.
{"formula": "Hg2NiF8", "space_group": "C2/m", "property": "relaxed structure and formation energy", "method": {"name": "r²SCAN+U+rVV10 (U = 2.4 eV on Ni)", "program": "our DFT code", "known_error": "On oxides and halides with a U in our tests, it missed measured formation enthalpies by 0.03 eV per atom and volumes by 2% on average; but in 131 F-rich crystals, r²SCAN+rVV10, mostly without a U, made every volume smaller than the measured one, by 6% on average. Its competing phases and elements may have used any of our builds. Put on one zero, their energies agreed within 0.13 meV per atom in nine of ten, but about one magnetic run in fifty ended in another state."}, "notes": ["A learned potential took the relaxation's first steps, and DFT finished it. No distortion of lower symmetry was looked for, except any that an order of spins or orbitals brings, so the crystal may be unstable against one.", "The values with spin–orbit coupling rest on a further run, with no atom moved. All the others leave it out. In our tests on six compounds, our DFT code and VASP differed by 0.01 eV per atom on average in the coupling's effect on the formation energy.", "The hull is built from a list of measured and predicted phases of these elements, in the same method. Most of those were relaxed by a learned potential and then loosely by DFT, which in a few left the potential's cell as it was.", "The energies of the metals with a U, and of O₂, F₂ and Cl₂, each have a shift that is fitted to measured formation enthalpies.", "In our tests on fluorides of Cr and Co, the method favoured the metal's higher valence by about 0.2 eV per metal atom, which bears on the energy above the hull.", "A label such as F1 counts that element's sites, in the structure's order.", "The formation energy is relative to solid Hg, Ni's fitted energy and F₂'s fitted energy.", "Our list of phases has no other structure of this formula, so none was compared.", "In a compound of low-spin Fe, Co or Ni without moments, the gap in r²SCAN+U+rVV10 can be too wide as well as too narrow."], "caution": "Some of these results are doubtful; see the notes after them.", "values": {"formation_energy_eV_per_atom": -1.603, "energy_above_hull_meV_per_atom": 11, "band_gap_eV": 1.24, "gap_is_direct": false, "least_direct_gap_eV": 1.3, "density_g_per_cm3": 7.24, "volume_Å3_per_atom": 12.75, "magnetic_order": "none", "formation_energy_with_spin_orbit_eV_per_atom": -1.593, "band_gap_with_spin_orbit_eV": 1.15, "least_direct_gap_with_spin_orbit_eV": 1.19, "dimensions_of_bonding": 3, "is_polar": false, "nearest_neighbours_Å": {"Ni–F": 1.77, "Hg–F": 2.23}, "neighbours": {"Hg": "8 F at 2.23 to 2.52 Å [HgF₈ triangular dodecahedron]", "Ni": "6 F (2 at 1.77 and 4 at 1.79 Å) [NiF₆ octahedron]", "F1": "1 Ni at 1.77 Å and 1 Hg at 2.23 Å (Ni–F–Hg 155°)", "F2": "3 Hg (1 at 2.25, 1 at 2.30 and 1 at 2.35 Å)", "F3": "1 Ni at 1.79 Å and 2 Hg at 2.41 and 2.52 Å"}, "shortest_distances_of_other_pairs_Å": {"Hg–Ni": 3.48, "Hg–Hg": 3.61}, "lowest_mixture_of_other_formulas": [{"formula": "HgNiF6", "space_group": "R-3", "share_of_atoms": 0.727, "formation_energy_eV_per_atom": -1.604, "structure_is_by_analogy": true}, {"formula": "HgF2", "space_group": "Pnma", "share_of_atoms": 0.273, "formation_energy_eV_per_atom": -1.643, "structure_is_from": "the Materials Project"}], "energy_above_that_mixture_meV_per_atom": 11}, "structure": {"cell": {"a": 9.195, "b": 7.184, "c": 4.49, "beta": 108.94}, "sites": [["Hg", "4i", 0.3363, 0, 0.6451], ["Ni", "2a", 0, 0, 0], ["F", "4i", 0.1156, 0, 0.7529], ["F", "4i", 0.4056, 0, 0.1968], ["F", "8j", 0.1245, 0.1725, 0.2399]], "relaxed_in": "r²SCAN+U+rVV10 (U = 2.4 eV on Ni)", "before_relaxation": {"source": "a calculated one from the Alexandria database", "space_group": "C2/m", "cell": {"a": 9.379, "b": 7.063, "c": 4.914, "beta": 92.36}, "sites": [["Hg", "4i", 0.3564, 0, 0.7475], ["Ni", "2a", 0, 0, 0], ["F", "4i", 0.1314, 0, 0.7018], ["F", "4i", 0.4155, 0, 0.2573], ["F", "8j", 0.1188, 0.1834, 0.1745]]}}, "notes_on_the_results": {"notes": ["The crystal's relaxation moved far from the starting structure.", "Through its 8 F, Hg shares edges with 4 Hg and 1 Ni, and corners with 2 Hg and 3 Ni. Through its 6 F, Ni shares edges with 2 Hg, and corners with 6 Hg.", "The crystal's strongest bonds, judged by their lengths, formed layers before its relaxation, and now form a three-dimensional network. A bond that joins them, Hg–F, has shortened from 3.75 to 2.52 Å.", "The HgF₂ in the mixture lies 8 meV per atom below a measured form, which is in space group Fm-3m (COD 1010580).", "No lower state came from starting with parallel spins.", "Occupations of the d shells' natural orbitals, out of 1 for each spin, with U = 2.4 eV on Ni: Ni, 1.00 × 3, 0.48, 0.46 in both spins.", "A run that starts from free atoms' orbitals, with high parallel spins, ends instead in a metal with moments of 2.1 μB. That lies 20 meV per atom above the lowest state that a search of the orbitals finds, with both on a starting guess that a learned potential had relaxed and DFT hadn't.", "The band gap is indirect, from a point near k = (0.71, 0, 0.34) to Γ. The least direct gap lies at a point near k = (0.44, 0, −0.28). Here k is in the reciprocal axes of the conventional cell."]}, "run_times": {"relaxation_and_ground_state": ["The learned potential PET-OMat, first guess at the structure, which DFT may not use (11 atoms): 11 s on 4 vCPUs (AMD EPYC).", "Our DFT code, r²SCAN+U+rVV10 single point, 4 runs (11 atoms): from 4 s (45 k-points) to 10 s (60 k-points, spin-polarised) on 4 vCPUs (AMD EPYC), summing to 30 s.", "Our DFT code, r²SCAN+U+rVV10 search for the lowest filling of the orbitals, 2 runs (11 atoms, 18 k-points, spin-polarised, light settings): 47 to 64 s each on 4 vCPUs (AMD EPYC).", "Our DFT code, r²SCAN+U+rVV10 relaxation, 4 runs (11 atoms): from 4 s (75 k-points, 2 steps) to 26 s (256 k-points, spin-polarised, 14 steps) on 16 vCPUs (AMD EPYC), summing to 60 s.", "Our DFT code, r²SCAN+U+rVV10 single point with band energies, 3 runs (11 atoms, 288 k-points): from 5 s (bands at 60 k-points) to 7 s (bands at 133 k-points) on 16 vCPUs (AMD EPYC), summing to 18 s.", "Our DFT code, r²SCAN+U+rVV10+SOC single point with band energies (11 atoms, 45 k-points, bands at 13 k-points): 4 s on 16 vCPUs (AMD EPYC).", "Together these used 32 vCPU-minutes."]}}